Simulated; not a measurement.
{"material": "amorphous SiO₂/largely crystalline HfO₂ with an oxide layer of 75% Mo and 25% Ti", "family": "dipole layers between amorphous silica and largely crystalline hafnia", "design": {"dopant": "Mo", "codopant": "Ti", "share": 25}, "added_cations_1e14_per_cm2": {"Mo": 5.44, "Ti": 1.81}, "method": "Learned potentials made this structure. NEP89 quenched the two films, and PET-MAD relaxed them, and then, with every mass set to 25 u, melted the middle of the stack at 5000 K, held it at 3200 K for 4.5 ps, cooled it to 1400 K in 9 ps and then to 100 K, and relaxed it. r²SCAN at 500 eV (PAW, Γ point, dipole correction) then relaxed it for up to 12 steps, towards 0.12 eV/Å. Atoms tagged 0 stayed where the potentials put them, and those tagged 2 moved as one body. The undoped stacks' and crystalline oxides' values were calculated beforehand in the DFT code, with the same PAW files. A threshold shift is the vacuum step of a blank, which is the same stack with a layer of HfO₂, less this stack's.", "check_against_measurements": "This method missed its check: for six elements, differences between mean shifts were 0.32 V off, where 0.25 was allowed and predicting no change gives 0.44. That supports a large change's direction, and not its size. The other quantities are unchecked. No measured shift was compared for Mo. Measured with Ti alone, in other stacks: about +0.25 V for 1 nm of its oxide (Maeng et al., Applied Physics Letters 96, 082905, 2010).", "limits": "There is no silicon channel, gate metal or fixed charge, and the layer was put at the interface by hand. The potentials have no explicit long-range electrostatics. PET-MAD's energies favour large dipoles more than r²SCAN's do, so it probably exaggerates differences between layers. The slab's free faces can set its gap. The melt's height is fixed by an assumed volume for each oxide, which the added thickness mostly repeats.", "note": "This is one small glass. Its step scatters from glass to glass by 0.6 to 1.2 V, depending on the layer, so only the mean of many is a prediction. A state's shares are as the DFT code divides it among the atoms, and another division would give other shares.", "zero_of_the_shifts": "The blank only adds HfO₂ to HfO₂, which should shift nothing, yet its vacuum step lies 0.26 ± 0.05 V from that of the stack with no layer, for an unknown cause. So the zero of these shifts is unsure by about that much, and those from the blank were mostly more negative than the measured ones.", "threshold_shift_of_all_cells_V": {"mean": -0.298, "standard_error": 0.073, "cells": 119, "mean_from_the_stack_with_no_layer": -0.015}, "left_out_of_the_mean_because": "the gap was under 0.2 eV", "r2SCAN": {"vacuum_step_hafnia_less_silica_eV": -1.812, "slab_gap_eV": 0.097, "highest_filled_state_shares": {"O": 0.34, "Si": 0.01, "Hf": 0.06, "Ti": 0.02, "Mo": 0.57}, "lowest_empty_state_shares": {"O": 0.34, "Si": 0.0, "Hf": 0.07, "Ti": 0.06, "Mo": 0.53}, "threshold_shift_V": 0.268, "largest_force_left_eV_per_angstrom": 0.089, "dopants": {"Mo": {"effective_coordination_number": 3.93, "oxygen_bond_angstrom": 1.793, "share_of_its_oxygens_on_Si": 0.16, "share_of_its_oxygens_on_Hf": 0.52}, "Ti": {"effective_coordination_number": 3.8, "oxygen_bond_angstrom": 1.85, "share_of_its_oxygens_on_Si": 0.22, "share_of_its_oxygens_on_Hf": 0.44}}, "Si_O_Si_bridges": 44, "oxygens_on_one_Si": 8, "O_O_bonds": 1}, "structure_from_the_learned_potentials": {"cell_angstrom": [10.5, 10.5, 31.0], "elements": "O Si Si Si O O O Si O O O O O O O Si O O Si Si O O Si O O Si O O Si O Si O Si O Si O O O Si O O O O O Si Si O O O Si O O O O Si O O Si O O O O O Si O Si O Si Si Si O O O O O Hf O Hf O O Hf Hf Hf Hf Hf O O O Hf O O O O Hf O Hf O O O O O O O O O O O O O Hf O Hf Hf O Hf Hf O O O O Hf Hf O O O Hf O O Hf O Hf Hf Hf O O O Hf O O O O Hf O O O O O Ti O O O O O O O O O O O Mo Mo O O O O Mo Ti Mo O Mo Mo O O O", "tags": "111010100110101011000100100011101000011111101111011010101000010100111010111121111111212121222221221212221222122122211111211122211122221122122121111111111111111111111111111111", "positions_angstrom": [[9.699, 8.131, 12.275], [6.253, 8.558, 10.592], [2.128, 0.172, 11.472], [6.634, 8.382, 7.716], [5.606, 1.377, 13.151], [3.826, 2.789, 9.031], [5.986, 9.806, 11.581], [9.465, 2.589, 8.484], [0.504, 2.255, 8.02], [8.141, 6.053, 13.101], [7.464, 7.652, 11.137], [0.215, 10.23, 7.978], [4.843, 7.754, 10.411], [9.564, 5.928, 6.296], [1.29, 8.541, 15.681], [0.152, 10.073, 6.342], [8.876, 1.557, 15.161], [5.764, 3.075, 11.102], [8.408, 1.641, 6.047], [4.251, 2.934, 7.491], [5.741, 6.997, 7.718], [0.112, 2.551, 12.377], [5.97, 5.375, 7.639], [7.142, 5.053, 6.575], [6.107, 5.561, 11.568], [5.689, 0.572, 6.309], [8.088, 7.968, 7.173], [10.138, 7.206, 8.607], [9.345, 1.863, 11.61], [1.278, 0.704, 10.193], [5.577, 4.554, 10.445], [8.391, 1.663, 7.682], [2.83, 4.101, 9.587], [6.766, 9.087, 9.158], [2.854, 0.858, 6.355], [1.548, 0.157, 5.683], [4.211, 0.313, 5.639], [7.479, 10.214, 13.651], [0.989, 6.532, 9.359], [2.571, 1.53, 12.259], [4.012, 4.979, 10.264], [1.223, 9.772, 12.452], [1.835, 5.195, 8.798], [4.683, 4.481, 7.192], [8.718, 6.95, 11.853], [3.289, 8.016, 10.795], [1.563, 3.7, 17.221], [9.303, 2.298, 10.06], [3.076, 2.492, 6.43], [6.419, 2.645, 12.529], [3.27, 9.634, 11.024], [6.43, 4.784, 9.075], [9.504, 5.851, 10.882], [9.149, 4.119, 8.087], [6.626, 5.478, 13.075], [2.651, 0.53, 7.965], [2.912, 7.136, 12.133], [9.586, 7.378, 7.074], [9.504, 0.503, 5.648], [8.792, 3.213, 5.648], [6.974, 1.133, 5.458], [1.812, 3.436, 10.62], [6.045, 9.573, 6.803], [5.947, 10.278, 13.114], [5.433, 1.809, 7.346], [8.686, 4.574, 6.593], [9.415, 0.25, 11.787], [10.149, 9.609, 12.669], [1.678, 2.897, 12.129], [1.196, 0.878, 8.599], [7.984, 2.335, 12.323], [10.424, 8.464, 6.176], [5.912, 6.456, 16.522], [10.448, 3.293, 19.587], [8.126, 5.16, 21.329], [8.671, 10.322, 18.922], [10.093, 1.379, 23.726], [10.431, 4.829, 18.187], [5.034, 0.007, 21.375], [8.416, 7.991, 21.895], [4.604, 6.783, 20.388], [1.495, 7.169, 19.96], [10.031, 9.481, 21.476], [6.59, 3.676, 21.354], [6.593, 5.158, 25.115], [4.837, 8.03, 21.976], [4.844, 9.11, 25.48], [4.839, 2.696, 21.889], [4.844, 7.742, 24.009], [6.806, 0.533, 16.295], [3.089, 3.908, 23.529], [6.593, 6.626, 23.72], [10.096, 3.907, 23.532], [10.092, 5.156, 25.118], [3.091, 1.378, 23.724], [9.872, 4.02, 21.38], [4.84, 3.861, 25.48], [1.346, 9.107, 25.481], [3.067, 3.35, 19.521], [10.092, 6.626, 23.725], [8.178, 10.386, 20.948], [1.345, 3.86, 25.492], [1.342, 1.049, 25.542], [8.343, 1.053, 25.54], [2.754, 0.741, 20.011], [8.339, 6.305, 25.539], [6.6, 3.905, 23.532], [4.844, 1.051, 25.534], [3.241, 8.305, 20.026], [4.844, 2.492, 24.008], [6.6, 9.155, 23.526], [6.235, 4.831, 17.88], [1.342, 7.741, 24.006], [1.342, 6.303, 25.539], [8.344, 7.744, 24.007], [3.227, 9.788, 21.43], [9.454, 8.447, 19.587], [4.37, 3.895, 16.959], [8.415, 2.704, 21.817], [9.335, 9.623, 17.009], [10.093, 10.404, 25.112], [3.342, 3.996, 21.487], [2.71, 5.852, 20.91], [5.108, 5.157, 21.441], [3.095, 6.627, 23.724], [6.595, 10.407, 25.111], [10.095, 9.156, 23.525], [1.378, 2.991, 21.771], [8.354, 6.756, 20.119], [1.23, 0.208, 21.867], [1.342, 2.494, 24.015], [8.345, 2.496, 24.013], [3.092, 10.403, 25.111], [8.348, 3.861, 25.49], [6.486, 7.586, 20.025], [8.485, 1.689, 18.077], [3.092, 5.156, 25.116], [6.597, 1.378, 23.721], [3.185, 6.224, 14.841], [4.845, 6.303, 25.542], [8.346, 9.11, 25.482], [6.525, 9.257, 21.421], [3.092, 9.155, 23.524], [1.055, 8.066, 21.701], [5.749, 6.568, 13.916], [6.583, 10.016, 18.884], [8.11, 5.55, 18.457], [1.256, 1.464, 20.453], [0.44, 6.159, 10.892], [10.394, 0.38, 19.767], [6.399, 3.943, 13.552], [2.252, 4.086, 13.09], [9.903, 9.731, 14.277], [1.327, 8.548, 18.387], [5.174, 9.241, 14.103], [7.383, 8.385, 15.482], [6.366, 3.605, 19.406], [1.809, 5.78, 18.4], [6.864, 3.491, 16.415], [5.562, 10.38, 17.398], [3.037, 4.295, 18.005], [0.673, 6.334, 13.88], [4.485, 5.68, 18.664], [10.324, 5.843, 20.13], [2.172, 7.629, 9.66], [0.27, 8.335, 16.989], [8.417, 10.146, 15.125], [8.354, 2.548, 16.525], [9.55, 3.822, 16.619], [5.777, 7.758, 15.323], [2.248, 5.957, 13.439], [4.835, 8.86, 16.708], [4.372, 1.024, 17.688], [10.192, 6.651, 17.067]]}, "structure_after_r2SCAN": {"cell_angstrom": [10.5, 10.5, 31.0], "elements": "O Si Si Si O O O Si O O O O O O O Si O O Si Si O O Si O O Si O O Si O Si O Si O Si O O O Si O O O O O Si Si O O O Si O O O O Si O O Si O O O O O Si O Si O Si Si Si O O O O O Hf O Hf O O Hf Hf Hf Hf Hf O O O Hf O O O O Hf O Hf O O O O O O O O O O O O O Hf O Hf Hf O Hf Hf O O O O Hf Hf O O O Hf O O Hf O Hf Hf Hf O O O Hf O O O O Hf O O O O O Ti O O O O O O O O O O O Mo Mo O O O O Mo Ti Mo O Mo Mo O O O", "tags": "111010100110101011000100100011101000011111101111011010101000010100111010111121111111212121222221221212221222122122211111211122211122221122122121111111111111111111111111111111", "positions_angstrom": [[9.52, 8.251, 12.54], [6.298, 8.598, 10.626], [2.069, 0.173, 11.512], [6.634, 8.382, 7.716], [5.541, 1.451, 13.078], [3.826, 2.789, 9.031], [6.159, 9.854, 11.622], [9.465, 2.589, 8.484], [0.504, 2.255, 8.02], [8.064, 6.052, 13.13], [7.49, 7.627, 11.102], [0.215, 10.23, 7.978], [4.862, 7.839, 10.461], [9.564, 5.928, 6.296], [1.195, 8.627, 15.79], [0.152, 10.073, 6.342], [8.901, 1.892, 15.4], [5.734, 3.169, 11.104], [8.408, 1.641, 6.047], [4.251, 2.934, 7.491], [5.741, 6.997, 7.718], [0.063, 2.643, 12.364], [5.97, 5.375, 7.639], [7.142, 5.053, 6.575], [5.975, 5.649, 11.659], [5.689, 0.572, 6.309], [8.088, 7.968, 7.173], [10.138, 7.206, 8.607], [9.292, 1.937, 11.627], [1.273, 0.698, 10.188], [5.57, 4.65, 10.474], [8.391, 1.663, 7.682], [2.83, 4.119, 9.585], [6.766, 9.087, 9.158], [2.854, 0.858, 6.355], [1.548, 0.157, 5.683], [4.211, 0.313, 5.639], [7.488, 10.542, 13.796], [1.006, 6.58, 9.378], [2.474, 1.535, 12.31], [4.007, 5.039, 10.197], [1.138, 9.756, 12.446], [1.792, 5.209, 8.826], [4.683, 4.481, 7.192], [8.69, 7.011, 11.981], [3.303, 8.047, 10.849], [1.44, 4.103, 17.646], [9.289, 2.314, 10.056], [3.076, 2.492, 6.43], [6.368, 2.738, 12.54], [3.249, 9.66, 11.108], [6.43, 4.784, 9.075], [9.588, 5.951, 11.049], [9.149, 4.119, 8.087], [6.509, 5.569, 13.186], [2.651, 0.53, 7.965], [2.934, 7.148, 12.169], [9.586, 7.378, 7.074], [9.504, 0.503, 5.648], [8.792, 3.213, 5.648], [6.974, 1.133, 5.458], [1.837, 3.437, 10.625], [6.045, 9.573, 6.803], [5.997, 10.381, 13.144], [5.433, 1.809, 7.346], [8.686, 4.574, 6.593], [9.373, 0.332, 11.843], [10.074, 9.729, 12.806], [1.639, 2.928, 12.141], [1.196, 0.878, 8.599], [7.937, 2.454, 12.306], [10.424, 8.464, 6.176], [6.082, 6.65, 16.735], [10.282, 3.631, 20.03], [7.974, 5.59, 21.771], [8.666, 10.588, 19.159], [9.939, 1.892, 24.144], [10.283, 5.149, 18.598], [4.928, 0.41, 21.689], [8.283, 8.454, 22.331], [4.425, 7.222, 20.729], [1.256, 7.636, 20.289], [9.918, 9.904, 21.861], [6.427, 4.121, 21.724], [6.439, 5.671, 25.532], [4.653, 8.484, 22.37], [4.69, 9.623, 25.897], [4.672, 3.181, 22.329], [4.69, 8.255, 24.426], [6.85, 0.894, 16.463], [2.934, 4.421, 23.946], [6.438, 7.139, 24.138], [9.942, 4.42, 23.949], [9.938, 5.67, 25.535], [2.936, 1.891, 24.141], [9.731, 4.425, 21.788], [4.686, 4.374, 25.897], [1.191, 9.62, 25.898], [2.897, 3.797, 19.989], [9.938, 7.139, 24.142], [8.056, 10.704, 21.176], [1.191, 4.373, 25.909], [1.188, 1.562, 25.959], [8.188, 1.566, 25.958], [2.622, 1.161, 20.429], [8.185, 6.818, 25.956], [6.446, 4.418, 23.949], [4.69, 1.564, 25.951], [3.042, 8.747, 20.386], [4.689, 3.005, 24.425], [6.446, 9.668, 23.943], [6.128, 5.209, 18.135], [1.188, 8.254, 24.424], [1.187, 6.816, 25.956], [8.189, 8.257, 24.424], [3.106, 10.198, 21.802], [9.57, 8.706, 20.05], [4.322, 4.185, 17.462], [8.247, 3.14, 22.265], [9.34, 9.882, 17.241], [9.939, 10.917, 25.529], [3.171, 4.496, 21.874], [2.554, 6.35, 21.322], [4.953, 5.617, 21.794], [2.94, 7.14, 24.142], [6.441, 10.92, 25.528], [9.941, 9.669, 23.942], [1.211, 3.446, 22.223], [8.238, 7.123, 20.524], [1.089, 0.682, 22.313], [1.188, 3.007, 24.433], [8.191, 3.009, 24.431], [2.938, 10.916, 25.528], [8.194, 4.374, 25.908], [6.365, 7.987, 20.487], [8.438, 1.912, 18.403], [2.938, 5.669, 25.533], [6.442, 1.891, 24.138], [3.036, 6.2, 14.902], [4.69, 6.816, 25.959], [8.192, 9.623, 25.899], [6.416, 9.652, 21.805], [2.938, 9.668, 23.941], [0.962, 8.534, 22.132], [5.743, 6.633, 14.115], [6.667, 10.196, 18.972], [8.053, 5.954, 18.897], [1.114, 1.874, 20.869], [0.481, 6.348, 10.948], [10.338, 0.706, 20.159], [6.309, 3.998, 13.59], [2.21, 4.123, 13.085], [9.929, 10.047, 14.395], [1.267, 8.83, 18.534], [5.242, 9.342, 14.098], [7.513, 8.665, 15.565], [6.302, 4.069, 19.814], [1.634, 6.163, 18.883], [6.773, 3.762, 16.798], [5.586, 10.628, 17.528], [2.932, 4.695, 18.401], [0.601, 6.384, 13.838], [4.397, 6.13, 19.0], [10.193, 6.184, 20.618], [2.221, 7.648, 9.673], [0.215, 8.552, 17.146], [8.437, 10.54, 15.265], [8.253, 2.783, 16.835], [9.411, 4.102, 17.088], [5.923, 7.99, 15.466], [2.186, 5.986, 13.458], [4.986, 9.08, 16.752], [4.288, 1.092, 17.983], [10.1, 6.9, 17.358]]}, "run_times": ["melt and quench of 2 cells with the learned potential PET-MAD, 64 runs (174 atoms): 2,381 to 6,620 s each on 4 vCPUs (AMD EPYC, Intel Xeon).", "r²SCAN relaxation, 127 runs (174 atoms): 99 to 1,526 s each on 16 vCPUs (AMD EPYC, Intel Xeon).", "HSE06 single point, 4 runs (174 atoms): 614 to 946 s each on 16 vCPUs (AMD EPYC, Intel Xeon)."]}